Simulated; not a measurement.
{"formula": "CaS2O7", "space_group": "P-1", "property": "lattice thermal conductivity", "of": {"temperature_K": 600}, "method": {"name": "the phonons' Boltzmann equation with three-phonon, four-phonon and isotope scattering, and wave-like tunnelling between branches, on forces from r²SCAN", "program": "The DFT code, phono3py 4.13 and FourPhonon 1.3, with our own scripts for the force constants", "known_error": "In our tests near 300 K, some in PBEsol, crystals that were too anharmonic for this method or had imaginary modes came out at 0.3 to 4 times the measured value."}, "notes": ["The crystal is taken as perfectly ordered, and any mixing of its elements on one kind of site, as in a solid solution, would usually lower the conductivity, and greatly if their masses differ widely.", "An element's sites are numbered in the order in which the structure lists them.", "Wavevectors q are in the reciprocal axes of the conventional cell.", "The remaining notes are on the crystal's structure and ground state.", "The gap in r²SCAN is typically 20 to 30% too narrow, by our tests."], "caution": "Some of these results are doubtful; see the notes after them.", "values": {"conductivity_W_per_m_K": null}, "structure": {"cell": {"a": 5.326, "b": 7.435, "c": 9.003, "alpha": 92.86, "beta": 96.16, "gamma": 107.71}, "sites": [["Ca", "1a", 0, 0, 0], ["Ca", "1h", 0.5, 0.5, 0.5], ["S", "2i", 0.0013, 0.3589, 0.7358], ["S", "2i", 0.3476, 0.7396, 0.8136], ["O", "2i", 0.0806, 0.7938, 0.1697], ["O", "2i", 0.1459, 0.8323, 0.8194], ["O", "2i", 0.1517, 0.3217, 0.6198], ["O", "2i", 0.2071, 0.5634, 0.3162], ["O", "2i", 0.2116, 0.5225, 0.8563], ["O", "2i", 0.4251, 0.7237, 0.6654], ["O", "2i", 0.4338, 0.194, 0.0669]], "relaxed_in": "r²SCAN", "starting_structure": "a guess, made by putting other elements into another crystal's structure, and relaxing or resizing it with learned potentials"}, "ground_state": {"method": "r²SCAN", "program": "dft", "energy_above_hull_meV_per_atom": 0, "magnetic_order": "none"}, "notes_on_the_results": {"notes": ["The conductivity isn't settled, since the calculation gives its phonons a mean width of 32.1% of their frequencies, counting none as over 100%, which is too wide for the method, whose limit is 8%. That width may be the method's error, since the crystal has stiff bonds, with phonons up to 1354 cm⁻¹, and where such bonds swing, as in a molecular ion, this method can overstate four-phonon scattering. Without four-phonon scattering, whose calculated rates are unsure once they are so high, the mean width would be 4.9%. The fitted force constants give no imaginary phonon.", "The solution itself came to 1.22 W/(m K), as a mean over directions. That and the figures below may be far off, and count as no values. In our tests, crystals that were too anharmonic mostly came out at 0.4 to 0.9 times their measured conductivities, but CuI at 4 times. The force constants were fitted to the forces in 142 randomly displaced supercells, with Born charges found by perturbation theory with r²SCAN.", "By direction, the solution came to 1.47 W/(m K) along a, 1.07 along b and 1.31 along c, and its principal values are 0.85, 1.24 and 1.58. The lowest lies 18° from the normal to a and c.", "The heat capacity is 2.08 MJ/(m³ K). In displacements as large as classical thermal motion's, the cubic forces are 18% of the harmonic ones. The strongest bonds set that figure, which says little of a loosely held atom. Over all the modes, most of which carry little heat, the phonons' widths are on average 32.1% of their frequencies, and would be 4.9% without four-phonon scattering. Four-phonon collisions make 64% of the scattering of those that carry the heat.", "Half of the heat is carried by phonons below 156 cm⁻¹, and nine tenths below 758, in a spectrum that reaches 1354 and whose widest gap runs from 814 to 1070. Half is carried by free paths of over 0.43 nm, in modes that hold 2.5% of the heat capacity. Half is carried by phonons that are faster than 2.1 km/s, and half by those that live longer than 0.20 ps. These medians follow whichever modes still carry the heat, so more scattering can raise them.", "By frequency, in steps of 100 cm⁻¹ from zero, the shares of the heat are 43, 18, 13, 3, 0, 11, 1 and 8%, with 3% above 800. By branch, counted from the lowest at each wavevector, the first 6 carry 17, 14, 6, 1, 1 and 1%, and the other 54 together 59%.", "These are the 8 modes with the largest shares of the heat on this mesh of 315 wavevectors, each with its number of equivalent wavevectors, its frequency, speed and lifetime, and their joint share: branch 2 at q = (1/9, 0, 0), ×2, 20 cm⁻¹, 3.5 km/s, 2.4 ps, 4.1%; branch 1 at q = (0, 0, 1/5), ×2, 8 cm⁻¹, 2.0 km/s, 3.3 ps, 2.0%; branch 3 at q = (0, 0, 1/5), ×2, 30 cm⁻¹, 3.9 km/s, 0.80 ps, 1.9%; branch 1 at q = (1/9, 0, 0), ×2, 16 cm⁻¹, 2.1 km/s, 3.0 ps, 1.8%; branch 1 at q = (1/9, −1/7, 0), ×2, 17 cm⁻¹, 2.0 km/s, 3.0 ps, 1.6%; branch 1 at q = (1/9, −1/7, 1/5), ×2, 13 cm⁻¹, 3.4 km/s, 0.93 ps, 1.3%; branch 2 at q = (1/9, 1/7, 0), ×2, 25 cm⁻¹, 2.2 km/s, 2.2 ps, 1.1%; branch 2 at q = (0, 1/7, 0), ×2, 21 cm⁻¹, 3.4 km/s, 0.73 ps, 1.1%. The modes nearest Γ also stand for the longer waves that the mesh misses, so their shares, and those of the lowest frequencies, depend on the mesh. The four-phonon rates are sampled at random, so the lifetime and share of a mode that is scattered mostly that way can be far off.", "It would be 45% higher without four-phonon scattering, the same with one isotope of each element, and the same by relaxation times, which treat every collision as resisting the flow. Tunnelling between modes gives 92% of it, or 1.1 W/(m K), which is left out of the shares of the heat above. In grains of 100 nm, whose walls scatter every phonon, it is 1.22 W/(m K), or 100% as much. That includes 1.1 W/(m K) of tunnelling, which was calculated again with the walls' scattering added to the modes' widths. Of the heat in those grains, tunnelling aside, half is carried below 157 cm⁻¹ and nine tenths below 758, and the lowest three branches carry 37%. With tunnelling, the conductivity within such a grain is 1.47 W/(m K) along a, 1.07 along b and 1.31 along c. Tunnelling isn't calculated again for the mean values without four-phonon scattering and with one isotope of each element, but is held at 1.1 W/(m K).", "By the fitted force constants, the lowest optical mode at Γ is 44 cm⁻¹, with 76% of its kinetic energy on O (23% on O3 and 20% on O4) and 24% on S (15% on S2); and the lowest mode of the waves that double the cell, at q = (0, 1/2, 1/2), is 20 cm⁻¹, with 49% of its kinetic energy on O (12% on O6), 28% on Ca (19% on Ca2) and 22% on S (13% on S2). Under 40 cm⁻¹ the fit can be off by tens of cm⁻¹, and can hide a weak instability. A mode can be low because its atoms are heavy, so these shares needn't show which atom is held most loosely.", "At 600 K its phonons are strongly damped. Heat then also shifts their frequencies, which is left out, and can change the value by a third or more. The widths and the four-phonon share may be too high, and the conductivity too low, since the crystal has stiff bonds, with phonons up to 1354 cm⁻¹, and where such bonds swing, as in a molecular ion, this method can overstate four-phonon scattering.", "In its harmonic spectrum, by frozen waves, a mode at Γ or on the zone's boundary is too soft, beside the calculation's noise, to be sure of its frequency or that it's real."]}, "run_times": {"this_property": ["Drawing of randomly displaced supercells: 3 s on 4 vCPUs (AMD EPYC).", "r²SCAN single point, 134 runs: from 7 s (80 atoms, 4 k-points) to 25 s (100 atoms, 6 k-points) on 16 vCPUs (AMD EPYC), summing to 28 min.", "r²SCAN single point, 12 runs (60 atoms, 4 k-points): 19 to 27 s each on 4 vCPUs (AMD EPYC), summing to 4.7 min.", "r²SCAN DFPT permittivity and Born charges with their ground state (20 atoms, 30 k-points, further k-points of its own for the field's response): 15 s on 16 vCPUs (AMD EPYC).", "phono3py and FourPhonon, phonon Boltzmann transport with three-phonon scattering and randomly sampled four-phonon processes, after a fit of force constants to given forces (20 atoms, 315 three-phonon q-points): 19 min on 16 vCPUs (AMD EPYC).", "Together these used 13 vCPU-hours."]}}